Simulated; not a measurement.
{"formula": "Li8Pb3", "space_group": "R-3m", "property": "Seebeck coefficient against doping and temperature", "of": {"carriers": "electrons"}, "method": {"name": "Boltzmann equation at a constant relaxation time, on HSE06's bands with spin–orbit coupling, as our own script fitted them to its levels and r²SCAN's", "program": "The DFT code and BoltzTraP2 26.3.1", "known_error": "In our tests on five undoped semimetals at 300 K, it had the wrong sign in two, and missed the measured coefficients by 8 to 79 μV/K, while it gave another, Fe₂VAl, a false gap of about 1 eV. In later tests with the DFT code on ScAs and WSi₂, whose bands overlap by over 1 eV, it had the right signs, and missed their small coefficients by up to 7 μV/K. Our only test on a doped crystal whose bands overlap by over 0.1 eV in r²SCAN was Cu₃SbSe₄, which is really a semiconductor, and there it missed measured coefficients by up to 370 μV/K. Our checks add no k-points between the lines that a note describes, so a value can occasionally be off by several times what they show, above all where many bands cross near an edge, as in a supercell."}, "notes": ["Each mass is that of one parabolic band with as many electrons and the same conductivity or Seebeck coefficient. Those are of the electrons alone, and count the undoped crystal's own among them. The Seebeck mass is null where no such band was found.", "The values without an axis are for grains of all orientations side by side.", "While one sign of carrier conducts, the coefficient depends on how the relaxation time changes with energy, and not on its length. The second set of values has scattering in proportion to the density of states, which in doped crystals missed measurements by more, nearly always falling short, and sometimes had the wrong sign. Among undoped semimetals it had the measured sign in CoSi, NbP, NbAs, TaAs and ScAs, but on r²SCAN's bands not in Fe₂VAl.", "Doping only moves the Fermi level in the static crystal's bands, which is crude at 10²¹ per cm³. Phonon drag and polarons are left out, and whether the crystal can be so doped or so heated isn't calculated."], "caution": "Some of these results are doubtful; see the notes after them.", "structure": {"cell": {"a": 4.742, "c": 32.027}, "sites": [["Li", "6c", 0, 0, 0.0883], ["Li", "6c", 0, 0, 0.1787], ["Li", "6c", 0, 0, 0.273], ["Li", "6c", 0, 0, 0.362], ["Pb", "3a", 0, 0, 0], ["Pb", "6c", 0, 0, 0.4528]], "relaxed_in": "r²SCAN", "starting_structure": "a measured one from the Crystallography Open Database"}, "values": {"net_doping_per_cm3": [1e+18, 1e+19, 1e+20, 1e+21], "seebeck_coefficient_microvolt_per_K": {"300 K": [1, 1, 1, 2], "600 K": [3, 3, 3, 4], "900 K": [5, 5, 5, 7]}, "seebeck_coefficient_with_scattering_by_density_of_states_microvolt_per_K": {"300 K": [-1, -1, -1, -3], "600 K": [-2, -2, -2, -5], "900 K": [-4, -4, -4, -5]}, "seebeck_coefficient_by_axis_microvolt_per_K": {"a": {"300 K": [2, 2, 2, 3], "600 K": [5, 5, 5, 6], "900 K": [8, 8, 8, 10]}, "c": {"300 K": [-6, -6, -7, -6], "600 K": [-10, -10, -10, -9], "900 K": [-10, -10, -10, -10]}}, "conductivity_over_relaxation_time_1e18_per_ohm_m_s": {"300 K": [310, 310, 310, 300], "600 K": [310, 310, 310, 300], "900 K": [310, 310, 310, 300]}, "conductivity_over_relaxation_time_by_axis_1e18_per_ohm_m_s": {"a": {"300 K": [390, 390, 390, 370], "600 K": [390, 390, 390, 370], "900 K": [390, 390, 380, 370]}, "c": {"300 K": [150, 150, 150, 160], "600 K": [150, 150, 150, 160], "900 K": [150, 150, 150, 160]}}, "undoped_seebeck_coefficient_microvolt_per_K": {"300 K": 1, "600 K": 3, "900 K": 5}, "undoped_seebeck_coefficient_with_scattering_by_density_of_states_microvolt_per_K": {"300 K": -1, "600 K": -2, "900 K": -4}, "undoped_seebeck_coefficient_by_axis_microvolt_per_K": {"a": {"300 K": 2, "600 K": 5, "900 K": 8}, "c": {"300 K": -6, "600 K": -10, "900 K": -10}}, "undoped_conductivity_over_relaxation_time_1e18_per_ohm_m_s": {"300 K": 310, "600 K": 310, "900 K": 310}, "undoped_conductivity_over_relaxation_time_by_axis_1e18_per_ohm_m_s": {"a": {"300 K": 390, "600 K": 390, "900 K": 390}, "c": {"300 K": 150, "600 K": 150, "900 K": 150}}, "undoped_carriers_of_each_sign_per_cm3": {"300 K": 3e+21, "600 K": 3e+21, "900 K": 3e+21}, "fermi_level_above_the_conduction_band_bottom_eV": {"300 K": [0.84, 0.84, 0.85, 0.94], "600 K": [0.84, 0.84, 0.85, 0.94], "900 K": [0.84, 0.84, 0.85, 0.94]}, "conductivity_mass_in_electron_masses": {"300 K": [0.56, 0.56, 0.57, 0.61], "600 K": [0.57, 0.57, 0.57, 0.62], "900 K": [0.58, 0.58, 0.58, 0.63]}, "seebeck_mass_in_electron_masses": {"300 K": [0.38, 0.38, 0.38, null], "600 K": [0.36, 0.36, 0.35, 0.27], "900 K": [0.34, 0.34, 0.33, 0.25]}, "overlap_of_these_bands_eV": 2.2}, "ground_state": {"method": "r²SCAN", "program": "dft", "energy_above_hull_meV_per_atom": 0, "magnetic_order": "none"}, "notes_on_the_results": {"notes": ["The bands are r²SCAN's, corrected by a fit to HSE06's own levels at 66 k-points. Near the edges the fit misses a point that is left out of it by about 9 meV, on average.", "The bands have an overlap of 2.20 eV, against an overlap of 2.01 eV in r²SCAN with spin–orbit coupling. A narrow gap or an overlap can change much with the method, and these results with it.", "Within 0.3 eV of their bottom, the conduction bands have minima at a point near k = (0.27, 0.36, 1) (6 valleys). Here k is in the reciprocal axes of the conventional cell. Valleys with a barrier of under 15 meV between them count as one. Where two bands cross, the interpolation can make the crossing look like a valley.", "The sums count the calculated bands' states within 1.2 eV of the band edges, with BoltzTraP2's limit on the Fermi function's argument (fd._FD_XMAX) set to 60. For the second set, our script finds the mean squared velocity at each energy in bins of 0.005 meV, on up to eight randomly shifted k-meshes.", "BoltzTraP2 interpolated the bands from 3,627 k-points that symmetry leaves distinct, and misses further points in and around the overlap by about 1 meV. The crystal's lattice planes lie up to 10.7 Å apart, so each k-point near a band edge was put on a line of 16 across the zone, at right angles to those planes. As a check, the sums were repeated with lines of half as many, and with a Fourier series that is smoother from one line to the next, and on a coarser mesh of the interpolated bands, each time with other random shifts. That changes the given tables of Seebeck coefficients and conductivities by 1% or less, with a coefficient's size taken as at least 86 μV/K and at most 500.", "If the real crystal has a gap, even HSE06 may leave it too narrow or closed, since the structure was relaxed without one, which can move the bonds that set it.", "The undoped crystal's own electrons and holes change the coefficient by 10 μV/K or more up to 10²¹ per cm³ at 300 K, up to 10²¹ at 600 K and up to 10²¹ at 900 K, and the second set's often at heavier doping and lower temperature too. Those values, of which some even have their sign reversed, hang on the overlap, and on giving electrons and holes the same relaxation time.", "The undoped values hang on the overlap, and the coefficient above all on the assumption that electrons and holes have the same relaxation time. At 300, 600 and 900 K the two sets disagree even in its sign, so the bands alone don't settle it.", "No doping that was calculated gives the coefficient the carriers' own sign, so they have no power factor."]}, "run_times": {"this_property": ["r²SCAN+SOC single point with band energies, 10 runs (11 atoms, 338 k-points): from 9 s (bands at 8 k-points) to 30 s (bands at 133 k-points) on 16 vCPUs (AMD EPYC), summing to 3.1 min.", "Gaussian-process model of a hybrid's correction to the bands, 4 runs: 1 to 2 s each on 4 vCPUs (Intel Xeon), summing to 5 s.", "HSE06+SOC single point with band energies, 3 runs (11 atoms, 32 k-points, light settings): from 95 s (bands at 22 k-points) to 99 s (bands at 18 k-points) on 16 vCPUs (AMD EPYC), summing to 4.8 min.", "r²SCAN+SOC single point with band energies, 17 runs (11 atoms, 338 k-points): from 23 s to 2.2 min (both of those: bands at 171 k-points) on 16 vCPUs (Intel Xeon), summing to 17 min.", "BoltzTraP2, band interpolation and Boltzmann transport, 2 runs (11 atoms, 11 bands, 3,627 irreducible k-points): 2.5 to 4.5 min each on 16 vCPUs (AMD EPYC).", "BoltzTraP2, band interpolation and Boltzmann transport, 2 runs (11 atoms, 11 bands): 1.9 min (3,627 irreducible k-points) and 2.5 min (2,795 irreducible k-points) on 4 vCPUs.", "BoltzTraP2, band interpolation and search for valleys (11 atoms, 11 bands, 730 irreducible k-points): 30 s on 4 vCPUs (Intel Xeon).", "Together these used 8.9 vCPU-hours."]}}